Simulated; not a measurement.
{"molecule": "Nb(NtBu)Br", "what": "How bromo(tert-butylimido)niobium ionises, takes up an electron and breaks into ions, in the gas", "formula": "C4H9BrNNb", "ligands": {"NtBu": "tert-butylimido"}, "about": "Each species is calculated as one molecule in vacuum, in its lowest form found. Molecules are chosen to fill series, and some have never been made.", "series": ["The ions of M(NtBu)Br, in the gas", "The ions of Nb(NtBu)X, in the gas", "The ions of Nb(NtBu)Brₙ, in the gas", "Ions by the loss of NtBu from M(NtBu)Br, in the gas", "Ions by the loss of NtBu from Nb(NtBu)X, in the gas", "Ions by the loss of NtBu from Nb(NtBu)Brₙ, in the gas", "Ions by the loss of Br from M(NtBu)Br, in the gas", "Ions by the loss of X from Nb(NtBu)X, in the gas", "Ions by the loss of Br from Nb(NtBu)Brₙ, in the gas"], "method": {"program": "PySCF 2.15.1, with density fitting. Our own code converges most of its orbitals, by direct minimisation, moves the atoms, and does some of its sums in a faster order.", "structures": "Relaxed in ωB97X-D3(BJ) and def2-TZVP (def2-SVP on C and H past 12 atoms), with core potentials beyond Kr, and with diffuse s and p functions for an anion. Differences of its forces gave the harmonic vibrations. Hirshfeld's charges and spins rest on spherical, spin-restricted Hartree–Fock atoms in their ground configurations, with fractional fillings.", "search": "A neutral's shapes, conformers and spins were searched with the learned potential OrbMol-v2, and then with DFT. Each ion was relaxed in its likely spins, first in def2-SVP, from the neutral's structure, from forms that the potential proposed and, with up to 8 atoms, from stretched and bent ones. It's the lowest form that any start reached, even if its bonds changed. Other isomers weren't searched for, and may lie lower.", "energies": "Differences of single points on those structures, with all electrons and scalar relativity (X2C), in x2c-TZVPPall with diffuse s, p and d functions (on H, x2c-TZVPall with a diffuse s). Each electronic state is the lowest found in ωB97X-D3(BJ), and the other methods start from it. Open shells are unrestricted, and so is a singlet where that was found to lower it. The main method is ωB97M-V, whose VV10 term is added after convergence, and B2GP-PLYP is a double hybrid. Each species has the spin that is lowest in ωB97M-V, unless all three other functionals put another lower. PBE0, and r²SCAN more so, tend to spread a hole or an extra electron too widely, which makes such ions too stable. An anion counts only if it holds its electron, in ωB97M-V and at its own structure, since the energy of one that doesn't depends on the basis.", "CCSD(T)": "On BHandHLYP's determinant of the same state, in x2c-QZVPPall with diffuse s to f functions (on H, x2c-TZVPPall with diffuse s and p). The empty orbitals are cut to the natural ones with fillings over about 10⁻⁴, and MP2 adds the rest. The valence is correlated, with the outer core of groups 1 to 12 and the filled d shell of groups 13 and 14. It isn't extrapolated to a complete basis.", "shared_terms": "Every method's value includes the same spin–orbit shift, from two-component X2C with Boettger's screening, in a split-valence basis, with 30% exact and 70% non-collinear Slater exchange, whose spin part is scaled where a transition metal's spin would otherwise change. In tests that scaling itself lowered a state by up to 0.14 eV (2% of an ionisation energy), and which states had it isn't recorded. The shift can also miss much of a degenerate level's lowering, which matters most in small radicals of heavy metals. Adiabatic values and thresholds are for 0 K, with the same unscaled zero-point energies. Vertical ones have none. An affinity is positive where the anion lies below the neutral.", "neutrals_whose_search_was_refined_in_PBE0-D3(BJ)_in_dft": ["NbBr"]}, "checks_against_measurements": ["On 24 measured vertical ionisation energies of transition metals' compounds (d⁰ and d¹⁰ halides and oxides, metallocenes and two carbonyls), ωB97M-V is off by a mean of 0.22 eV (2.3%), which passes the limit of 5% that was set beforehand, as do its trends. It had no case like this one, so this counts as unchecked.", "On 23 measured adiabatic ionisation energies of transition metals' compounds (small oxides, carbonyls, Cp compounds and three monofluorides), ωB97M-V is off by a mean of 0.22 eV (2.9%), which passes the limit of 5% that was set beforehand, as do its trends. It had no case like this one, so this counts as unchecked.", "On 36 measured adiabatic electron affinities of transition metals' compounds (mostly oxides and carbonyls, with only two halides), ωB97M-V is off by a mean of 0.20 eV (9.8%), which passes the limit of 12% that was set beforehand, as do its trends. It had no case like this one, so this counts as unchecked.", "On 14 measured vertical detachment energies (two thirds of them of metal halides' closed-shell anions), ωB97M-V is off by a mean of 0.13 eV (2.7%), but that is too few to judge. It gave no value for 1 more. Its mean signed error is -2.0%, and its largest is 0.22 eV. Its differences between related molecules are 17% off, and 5 of the 5 that are clearly not zero have the right sign. The other methods' mean errors are PBE0-D3(BJ) 11.1% on 14, r²SCAN-D4 15.0% on 14, B2GP-PLYP-D3(BJ) 5.4% on 14, CCSD(T) 1.2% on 14.", "On 16 measured thresholds of dissociative ionisation (of halomethanes, three hydrides and three carbonyls), ωB97M-V is off by a mean of 0.25 eV (2.1%), which passes the limit of 3% that was set beforehand, as do its trends. It had no case like this one, so this counts as unchecked.", "Vertical affinities and the other thresholds have no check of their own."], "check_of_the_search": "120 of these molecules, of up to 25 atoms, were drawn at random and calculated again from other starts, with twice the search. Of 63 main-group ones, 59 kept their ionisation energies and adiabatic affinity within 0.05 eV (about 0.5% of an ionisation energy), and in 1 a value changed by over 0.2 eV or only one search found the ion. Of 57 with a transition metal, 54 kept their ionisation energies and adiabatic affinity within 0.05 eV (about 0.5% of an ionisation energy), and in none a value changed by over 0.2 eV or only one search found the ion.", "check_in_a_second_code": "Psi4 1.11 repeated ωB97M-V's single points for 56 small molecules drawn at random, from its own first guess and with no search for the electronic state. Of 99 adiabatic ionisation energies and affinities, 88 agree within 0.02 eV (about 0.2% of an ionisation energy, or 1% of an affinity), and 9 differ by over 0.1 eV. In 8 of those Psi4's total energies are the higher, as they would be if it stopped in a higher state. The median difference is 0.3 meV. ", "doubts": ["Some of these results are doubtful; see the notes after them."], "ionisation": {"vertical_ionisation_energy": {"eV": {"ωB97M-V": 6.95, "PBE0-D3(BJ)": 6.93, "r²SCAN-D4": 6.89, "B2GP-PLYP-D3(BJ)": 6.86, "CCSD(T)": 6.87}, "agreement": "They agree on its sign, and span 0.09 eV (1% of ωB97M-V's).", "of_which_eV": {"spin–orbit": -0.01}}, "adiabatic_ionisation_energy": {"eV": {"ωB97M-V": 6.79, "PBE0-D3(BJ)": 6.75, "r²SCAN-D4": 6.73, "B2GP-PLYP-D3(BJ)": 6.63, "CCSD(T)": 6.72}, "agreement": "They agree on its sign, and span 0.16 eV (2% of ωB97M-V's).", "of_which_eV": {"zero-point": 0.01, "spin–orbit": 0.0}}, "the_ion's_relaxation_from_the_neutral's_structure_in_ωB97M-V_eV": -0.18, "the_orbital_that_is_emptied_in_ωB97M-V": {"percent_on": {"Nb 4d": 86, "Br 4p": 8, "beyond the free atoms' filled and partly filled shells": 5}, "rms_radius_Å": 1.4, "without_that_electron_it_is_a": "doublet"}}, "attachment": {"vertical_electron_affinity": {"eV": {"ωB97M-V": 1.09, "PBE0-D3(BJ)": 1.11, "r²SCAN-D4": 1.08, "B2GP-PLYP-D3(BJ)": 0.97, "CCSD(T)": 1.11}, "agreement": "They agree on its sign, and span 0.14 eV (13% of ωB97M-V's).", "of_which_eV": {"spin–orbit": 0.0}}, "adiabatic_electron_affinity": {"eV": {"ωB97M-V": 1.48, "PBE0-D3(BJ)": 1.5, "r²SCAN-D4": 1.49, "B2GP-PLYP-D3(BJ)": 1.37, "CCSD(T)": 1.54}, "agreement": "They agree on its sign, and span 0.17 eV (11% of ωB97M-V's).", "of_which_eV": {"zero-point": 0.04, "spin–orbit": 0.0}}, "anion's_vertical_detachment_energy": {"eV": {"ωB97M-V": 1.77, "PBE0-D3(BJ)": 1.84, "r²SCAN-D4": 1.81, "B2GP-PLYP-D3(BJ)": 1.7, "CCSD(T)": 1.77}, "agreement": "They agree on its sign, and span 0.14 eV (8% of ωB97M-V's).", "of_which_eV": {"spin–orbit": -0.02}}, "the_ion's_relaxation_from_the_neutral's_structure_in_ωB97M-V_eV": -0.35, "the_extra_electron's_orbital_in_the_relaxed_anion_in_ωB97M-V": {"percent_on": {"Nb 4d": 67, "Nb 5s": 26}, "rms_radius_Å": 1.7, "without_that_electron_it_is_a": "triplet"}}, "breaking": {"a_threshold_is": "The least energy that an electron has to bring, for two parts at rest in their lowest forms. An ion can appear later than that, since no barrier or rate of breaking is calculated, and attachment happens only at the molecule's resonances, which aren't calculated either. A negative threshold means that the step gives out energy. To break a bond into neutrals or an ion pair, an electron usually has to excite the molecule first, which can take several eV more than the energy given. Only the breaks that are listed were calculated, and another, such as one within a ligand or the loss of H2 or HX, may need less.", "breaks": [{"parts": [{"species": "NbBr", "name": "niobium monobromide", "spins": {"NbBr": "quintet", "NbBr⁺": "quartet", "NbBr⁻": "sextet"}, "in_ωB97M-V_eV": {"adiabatic ionisation energy": 7.12, "adiabatic electron affinity": 1.12}}, {"species": "NtBu", "name": "tert-butylnitrene", "spins": {"NtBu": "triplet", "NtBu⁺": "doublet", "NtBu⁻": "doublet"}, "in_ωB97M-V_eV": {"adiabatic ionisation energy, to NtBu⁺ (rearranged)": 6.0, "adiabatic electron affinity": 0.28}, "notes": ["NtBu⁺ has 1 stretched or broken C–C bond (2.60 Å) and 1 new C–N contact at a bonding distance (1.42 Å)."]}], "thresholds": [{"bond dissociation energy at 0 K": "Nb(NtBu)Br → NbBr + NtBu", "eV": {"ωB97M-V": 5.31, "PBE0-D3(BJ)": 5.27, "r²SCAN-D4": 5.29, "B2GP-PLYP-D3(BJ)": 5.82, "CCSD(T)": 5.77}, "agreement": "They agree on its sign, and span 0.55 eV (10% of ωB97M-V's).", "of_which_eV": {"zero-point": -0.1, "spin–orbit": -0.03}}, {"dissociative ionisation": "e⁻ + Nb(NtBu)Br → NbBr⁺ + NtBu + 2 e⁻", "eV": {"ωB97M-V": 12.43, "PBE0-D3(BJ)": 12.45, "r²SCAN-D4": 12.51, "B2GP-PLYP-D3(BJ)": 12.85, "CCSD(T)": 12.85}, "agreement": "They agree on its sign, and span 0.42 eV (3% of ωB97M-V's).", "of_which_eV": {"zero-point": -0.1, "spin–orbit": -0.01}, "dissociation_energy_of_Nb(NtBu)Br⁺_into_these_in_ωB97M-V_eV": 5.64}, {"dissociative ionisation": "e⁻ + Nb(NtBu)Br → NbBr + NtBu⁺ (rearranged) + 2 e⁻", "eV": {"ωB97M-V": 11.31, "PBE0-D3(BJ)": 11.19, "r²SCAN-D4": 11.2, "B2GP-PLYP-D3(BJ)": 11.82, "CCSD(T)": 11.92}, "agreement": "They agree on its sign, and span 0.73 eV (6% of ωB97M-V's).", "of_which_eV": {"zero-point": -0.1, "spin–orbit": -0.03}, "dissociation_energy_of_Nb(NtBu)Br⁺_into_these_in_ωB97M-V_eV": 4.52}, {"dissociative attachment": "e⁻ + Nb(NtBu)Br → NbBr⁻ + NtBu", "eV": {"ωB97M-V": 4.19, "PBE0-D3(BJ)": 4.07, "r²SCAN-D4": 4.04, "B2GP-PLYP-D3(BJ)": 4.76, "CCSD(T)": 4.59}, "agreement": "They agree on its sign, and span 0.72 eV (17% of ωB97M-V's).", "of_which_eV": {"zero-point": -0.11, "spin–orbit": 0.0}, "dissociation_energy_of_Nb(NtBu)Br⁻_into_these_in_ωB97M-V_eV": 5.67}, {"dissociative attachment": "e⁻ + Nb(NtBu)Br → NbBr + NtBu⁻", "eV": {"ωB97M-V": 5.03, "PBE0-D3(BJ)": 5.07, "r²SCAN-D4": 5.01, "B2GP-PLYP-D3(BJ)": 5.57, "CCSD(T)": 5.45}, "agreement": "They agree on its sign, and span 0.56 eV (11% of ωB97M-V's).", "of_which_eV": {"zero-point": -0.18, "spin–orbit": -0.03}, "dissociation_energy_of_Nb(NtBu)Br⁻_into_these_in_ωB97M-V_eV": 6.51}, {"ion pair": "e⁻ + Nb(NtBu)Br → NbBr⁻ + NtBu⁺ (rearranged) + e⁻", "eV": {"ωB97M-V": 10.19, "PBE0-D3(BJ)": 9.99, "r²SCAN-D4": 9.95, "B2GP-PLYP-D3(BJ)": 10.76, "CCSD(T)": 10.74}, "agreement": "They agree on its sign, and span 0.81 eV (8% of ωB97M-V's).", "of_which_eV": {"zero-point": -0.11, "spin–orbit": 0.0}}]}, {"parts": [{"species": "Nb(NtBu)", "name": "(tert-butylimido)niobium", "spins": {"Nb(NtBu)": "quartet", "Nb(NtBu)⁺": "triplet", "Nb(NtBu)⁻": "triplet"}, "in_ωB97M-V_eV": {"adiabatic ionisation energy": 6.26, "adiabatic electron affinity": 0.93}}, {"species": "Br", "name": "bromine atom", "spins": {"Br": "doublet", "Br⁺": "triplet", "Br⁻": "singlet"}, "in_ωB97M-V_eV": {"adiabatic ionisation energy": 11.71, "adiabatic electron affinity": 3.23}}], "thresholds": [{"bond dissociation energy at 0 K": "Nb(NtBu)Br → Nb(NtBu) + Br", "eV": {"ωB97M-V": 4.09, "PBE0-D3(BJ)": 4.04, "r²SCAN-D4": 4.13, "B2GP-PLYP-D3(BJ)": 4.23, "CCSD(T)": 4.12}, "agreement": "They agree on its sign, and span 0.19 eV (5% of ωB97M-V's).", "of_which_eV": {"zero-point": -0.03, "spin–orbit": -0.15}}, {"dissociative ionisation": "e⁻ + Nb(NtBu)Br → Nb(NtBu)⁺ + Br + 2 e⁻", "eV": {"ωB97M-V": 10.35, "PBE0-D3(BJ)": 10.51, "r²SCAN-D4": 10.6, "B2GP-PLYP-D3(BJ)": 10.62, "CCSD(T)": 10.6}, "agreement": "They agree on its sign, and span 0.27 eV (3% of ωB97M-V's).", "of_which_eV": {"zero-point": -0.02, "spin–orbit": -0.15}, "dissociation_energy_of_Nb(NtBu)Br⁺_into_these_in_ωB97M-V_eV": 3.57}, {"dissociative ionisation": "e⁻ + Nb(NtBu)Br → Nb(NtBu) + Br⁺ + 2 e⁻", "eV": {"ωB97M-V": 15.8, "PBE0-D3(BJ)": 15.79, "r²SCAN-D4": 15.94, "B2GP-PLYP-D3(BJ)": 15.9, "CCSD(T)": 15.8}, "agreement": "They agree on its sign, and span 0.15 eV (1% of ωB97M-V's).", "of_which_eV": {"zero-point": -0.03, "spin–orbit": -0.2}, "dissociation_energy_of_Nb(NtBu)Br⁺_into_these_in_ωB97M-V_eV": 9.02}, {"dissociative attachment": "e⁻ + Nb(NtBu)Br → Nb(NtBu)⁻ + Br", "eV": {"ωB97M-V": 3.17, "PBE0-D3(BJ)": 3.33, "r²SCAN-D4": 3.43, "B2GP-PLYP-D3(BJ)": 3.46, "CCSD(T)": 3.07}, "agreement": "They agree on its sign, and span 0.39 eV (12% of ωB97M-V's).", "of_which_eV": {"zero-point": -0.05, "spin–orbit": -0.15}, "dissociation_energy_of_Nb(NtBu)Br⁻_into_these_in_ωB97M-V_eV": 4.65}, {"dissociative attachment": "e⁻ + Nb(NtBu)Br → Nb(NtBu) + Br⁻", "eV": {"ωB97M-V": 0.86, "PBE0-D3(BJ)": 0.77, "r²SCAN-D4": 0.8, "B2GP-PLYP-D3(BJ)": 1.0, "CCSD(T)": 0.86}, "agreement": "They agree on its sign, and span 0.23 eV (27% of ωB97M-V's).", "of_which_eV": {"zero-point": -0.03, "spin–orbit": 0.01}, "dissociation_energy_of_Nb(NtBu)Br⁻_into_these_in_ωB97M-V_eV": 2.34}, {"ion pair": "e⁻ + Nb(NtBu)Br → Nb(NtBu)⁺ + Br⁻ + e⁻", "eV": {"ωB97M-V": 7.12, "PBE0-D3(BJ)": 7.25, "r²SCAN-D4": 7.27, "B2GP-PLYP-D3(BJ)": 7.38, "CCSD(T)": 7.34}, "agreement": "They agree on its sign, and span 0.26 eV (4% of ωB97M-V's).", "of_which_eV": {"zero-point": -0.02, "spin–orbit": 0.01}}]}], "notes": ["In ωB97M-V the lowest dissociative ionisation here is e⁻ + Nb(NtBu)Br → Nb(NtBu)⁺ + Br + 2 e⁻, at 10.35 eV. It's the lowest in the other methods too.", "In ωB97M-V the lowest dissociative attachment here is e⁻ + Nb(NtBu)Br → Nb(NtBu) + Br⁻, at 0.86 eV. It's the lowest in the other methods too."]}, "structures": [{"species": "Nb(NtBu)Br", "spin": "triplet", "⟨S²⟩_in_ωB97M-V": 2.02, "spins_relaxed": ["singlet", "triplet"], "electronic_energies_of_other_low_spins_over_this_one_eV": {"singlet": {"ωB97M-V": 0.25, "PBE0-D3(BJ)": 0.28, "r²SCAN-D4": 0.23, "B2GP-PLYP-D3(BJ)": 0.21, "note": "This is a mixture of spins (⟨S²⟩ is 0.98 in ωB97M-V), so the pure singlet's gap may differ much. It's probably about twice as large."}}, "starts_relaxed": {"by the learned potential": 66, "by DFT": 4}, "in_ωB97X-D3(BJ)": {"parts": [{"part": "Nb", "count": 1, "Hirshfeld_charge_e": 0.51, "Hirshfeld_spin": 1.98}, {"part": "NtBu", "count": 1, "distances_Å": {"Nb–N": 1.73}, "Hirshfeld_charge_e": -0.24, "Hirshfeld_spin": -0.04}, {"part": "Br", "count": 1, "distances_Å": {"Nb–Br": 2.47}, "Hirshfeld_charge_e": -0.27, "Hirshfeld_spin": 0.06}], "angles_degrees": {"Br–Nb–N": [117]}, "zero_point_energy_eV": 3.476, "atoms_Å": "Nb 0.000 0.000 0.000; C -3.641 -0.922 0.633; C -3.034 0.484 0.710; C -3.569 1.364 -0.427; C -3.326 1.126 2.073; N -1.595 0.369 0.559; H -3.235 -1.561 1.433; H -3.403 -1.388 -0.335; H -4.737 -0.878 0.743; H -3.110 2.364 -0.388; H -4.662 1.477 -0.347; H -3.333 0.912 -1.403; H -2.918 0.505 2.886; H -4.413 1.231 2.225; H -2.867 2.124 2.136; Br 0.165 -1.263 -2.116"}}, {"species": "Nb(NtBu)Br⁺", "spin": "doublet", "⟨S²⟩_in_ωB97M-V": 0.76, "spins_relaxed": ["doublet", "quartet"], "starts_relaxed": {"by the learned potential": 28, "by DFT": 4}, "in_ωB97X-D3(BJ)": {"parts": [{"part": "Nb", "count": 1, "Hirshfeld_charge_e": 1.0, "Hirshfeld_spin": 1.03}, {"part": "NtBu", "count": 1, "distances_Å": {"Nb–N": 1.692}, "Hirshfeld_charge_e": 0.04, "Hirshfeld_spin": -0.05}, {"part": "Br", "count": 1, "distances_Å": {"Nb–Br": 2.372}, "Hirshfeld_charge_e": -0.04, "Hirshfeld_spin": 0.02}], "angles_degrees": {"Br–Nb–N": [105]}, "zero_point_energy_eV": 3.49, "atoms_Å": "Nb 0.000 0.000 0.000; C -1.255 1.392 3.266; C -1.728 1.841 1.881; C -3.217 1.547 1.667; C -1.399 3.315 1.619; N -0.985 1.049 0.891; H -1.459 0.322 3.426; H -1.793 1.965 4.036; H -0.177 1.570 3.393; H -3.808 2.126 2.392; H -3.435 0.480 1.822; H -3.538 1.838 0.655; H -1.709 3.617 0.607; H -1.941 3.940 2.344; H -0.322 3.506 1.739; Br 1.185 -1.254 1.627"}}, {"species": "Nb(NtBu)Br⁻", "spin": "quartet", "⟨S²⟩_in_ωB97M-V": 3.77, "spins_relaxed": ["doublet", "quartet"], "electronic_energies_of_other_low_spins_over_this_one_eV": {"doublet": {"ωB97M-V": 0.16, "PBE0-D3(BJ)": 0.36, "r²SCAN-D4": 0.28, "B2GP-PLYP-D3(BJ)": 0.17, "note": "This is a mixture of spins (⟨S²⟩ is 1.19 in ωB97M-V), so the pure doublet's gap may differ much."}}, "starts_relaxed": {"by the learned potential": 48, "by DFT": 5}, "in_ωB97X-D3(BJ)": {"parts": [{"part": "Nb", "count": 1, "Hirshfeld_charge_e": 0.05, "Hirshfeld_spin": 2.93}, {"part": "NtBu", "count": 1, "distances_Å": {"Nb–N": 1.798}, "Hirshfeld_charge_e": -0.59, "Hirshfeld_spin": 0.01}, {"part": "Br", "count": 1, "distances_Å": {"Nb–Br": 2.621}, "Hirshfeld_charge_e": -0.47, "Hirshfeld_spin": 0.06}], "angles_degrees": {"Br–Nb–N": [155]}, "zero_point_energy_eV": 3.438, "atoms_Å": "Nb 0.000 0.000 0.000; C 1.015 -2.932 -2.535; C 0.554 -2.990 -1.066; C -0.798 -3.723 -0.985; C 1.600 -3.757 -0.235; N 0.418 -1.659 -0.553; H 1.972 -2.392 -2.602; H 1.142 -3.942 -2.968; H 0.274 -2.379 -3.135; H -1.141 -3.754 0.062; H -1.554 -3.175 -1.570; H -0.731 -4.758 -1.369; H 2.566 -3.229 -0.277; H 1.282 -3.792 0.819; H 1.739 -4.791 -0.601; Br -1.574 2.073 0.314"}}], "notes_on_the_results": {"doubts": ["ωB97M-V is 0.61 eV from CCSD(T) for e⁻ + Nb(NtBu)Br → NbBr + NtBu⁺ (rearranged) + 2 e⁻ (and over 0.35 eV for 5 more thresholds), so the main value is unsure.", "CCSD(T) is unsure, since its triples move it by 0.63 eV for Nb(NtBu)Br → NbBr + NtBu (and over 0.6 eV for 1 more threshold).", "The quartet of NbBr⁻ lies too close to its sextet to be sure of its spin.", "In the reference determinant of CCSD(T), Nb(NtBu)⁻ is a mixture of spins (⟨S²⟩ is 2.29, against 2.00 for a pure triplet), which makes CCSD(T) and B2GP-PLYP-D3(BJ) less sure."]}, "run_times": ["search over shapes, conformers and spins, with the learned potential OrbMol-v2, 3 runs (14 to 16 atoms): 24 to 82 s each on 4 vCPUs (AMD EPYC).", "ωB97X-D3(BJ) relaxations of a neutral species, with its vibrations, and its single points in four functionals and with spin–orbit coupling, and its ions at that structure, its Hartree–Fock orbitals and its dipole in small fields, in PySCF, 2 runs (15 to 16 atoms): 1,396 to 2,171 s each on 8 vCPUs (AMD EPYC).", "CCSD(T) in a quadruple-zeta basis, in PySCF, 6 runs (16 atoms): 8,862 to 12,063 s each on 32 vCPUs (AMD EPYC, Intel Xeon).", "search over the ions' shapes, conformers and spins, with the learned potential OrbMol-v2, 3 runs (14 to 16 atoms): 60 to 147 s each on 4 vCPUs (AMD EPYC).", "ωB97X-D3(BJ) relaxations of a cation, with its vibrations, and its single points in four functionals and with spin–orbit coupling, in PySCF, 2 runs (15 to 16 atoms): 948 to 1,350 s each on 8 vCPUs (AMD EPYC).", "ωB97X-D3(BJ) relaxations of an anion, with its vibrations, and its single points in four functionals and with spin–orbit coupling, in PySCF, 2 runs (15 to 16 atoms): 925 to 2,745 s each on 8 vCPUs (AMD EPYC).", "ωB97X-D3(BJ) relaxations of a neutral species, with its vibrations, and its single points in four functionals and with spin–orbit coupling, and its ions at that structure, its Hartree–Fock orbitals and its dipole in small fields, in PySCF, 3 runs (1 to 14 atoms): 18 to 732 s each on 4 vCPUs (AMD EPYC, Intel Xeon).", "CCSD(T) in a quadruple-zeta basis, in PySCF, 6 runs (1 to 2 atoms): 13 to 265 s each on 4 vCPUs (AMD EPYC).", "ωB97X-D3(BJ) relaxations of a cation, with its vibrations, and its single points in four functionals and with spin–orbit coupling, in PySCF, 3 runs (1 to 14 atoms): 17 to 588 s each on 4 vCPUs (AMD EPYC).", "ωB97X-D3(BJ) relaxations of an anion, with its vibrations, and its single points in four functionals and with spin–orbit coupling, in PySCF, 3 runs (1 to 14 atoms): 22 to 656 s each on 4 vCPUs (AMD EPYC).", "CCSD(T) in a quadruple-zeta basis, in PySCF, 6 runs (14 atoms): 559 to 909 s each on 8 vCPUs (AMD EPYC, Intel Xeon).", "CCSD(T) in a quadruple-zeta basis, in PySCF, 6 runs (15 atoms): 3,268 to 6,071 s each on 16 vCPUs (AMD EPYC, Intel Xeon)."]}